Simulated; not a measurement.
{"what": "The passage of one W atom through monolayer 1H-MoS₂ with one S vacancy in the upper face, at 2% biaxial tension.", "series": ["Metals through monolayer 1H-MoS₂ with one S vacancy in the upper face, at 2% biaxial tension (the metal changes)", "W through monolayer 1H-MoS₂ with one S vacancy in the upper face, under biaxial tension (the strain changes)"], "method": "Plane-wave PAW DFT in our DFT code, with a smooth cutoff about 450 eV, Gaussian smearing of 0.01 eV, a dipole correction and a search for lower electronic states at each minimum and top. Structures, and every value that names no other method, are from r²SCAN+rVV10 on Γ alone, at its own lattice constant. The values of HSE06+rVV10, rev-vdW-DF2, RPBE are single points at those structures, and not their own minima or saddles. HSE06's rVV10 has our DFT code's own fitted damping. RPBE has no dispersion. Each value under energies includes the change that r²SCAN+rVV10 gave on a Γ-centred 3×3 k-mesh. The periodic cell is neutral, with one guest, and the sheet free-standing, with no substrate, metal film or field. Energies are static, with no zero-point or thermal terms, and with collinear spin and no spin–orbit coupling.", "search": "The learned potential PET-MAD-S 1.6 proposed the structures: it dropped the atom on up to ten spots of each face (or of one, where they're alike) and put it at 16 random places in the sheet, all within 2.5 Å of the defect's middle, and relaxed 14 ways through, of which 1 had its minima relaxed in DFT. The minima and tops given here were then relaxed in r²SCAN+rVV10, with every atom free and the cell fixed, the tops by a climbing elastic band. The atom was also dropped into the widest channel in r²SCAN+rVV10 itself. The path is the lowest over all those hops, which may be joined through copies by symmetry. Hops that looked far lower than the highest weren't climbed. No path was tried on which the atom stays behind in place of one of the sheet's, so a lower route may exist.", "lab_check": "The barriers are unchecked, as we found no measured one for a metal's passage through a known opening. Against related measurements, mostly on supported sheets or bulk crystals, r²SCAN+rVV10 missed two of our marks. Taking a top under the free atom's energy plus 0.3 eV as passable, it gave 4 of 5 reported outcomes (3 of them inferred with DFT's help), but not the only one that was blocked, Au at bilayer silica. For K on graphene it gave a binding 46% (0.46 eV) stronger, and a height just over 7% lower, than those on graphite, against marks of 25% and 7%. It met our marks on 6 bond lengths in graphene's holes (1.2% off on average; 4 are EXAFS fits of N-doped carbon powders) and on adatoms' sites and magnetism (5 of 6 right, but not Co's site).", "known_errors": "The search can miss a lower path or minimum. A second one, with other random starts and twice the effort, moved 5 of 58 random cases' barriers by over 0.1 eV: one down by 0.4 eV (53%), and four up by 8 to 14%. Another learned potential led DFT to a barrier over 0.1 eV lower in 2 of 27 (by 4 to 5%), and to such a deeper minimum in 1 of 28 (by 7% of its binding). Cells about twice as large moved 10 barriers by 0.05 eV on average (1.5% of their mean, but 45% of the smallest), and their binding energies by up to 7%, though the cases that depend most on the k-mesh weren't among them. In 4 cases VASP, on the same structures, differed by up to 0.02 eV in the barrier (at most 8%) and up to 0.13 eV in the binding energy (29% of that one).", "definitions": "A minimum counts if the guest has pulled none of the sheet's atoms from its place and lies within 3.3 Å of the defect's axis, or else only where no other was found. A landing is the lowest such one that an atom dropped from that side relaxed into, which can lie within the sheet, or at which the proposed paths stopped at over 2.1 Å from the middle on that side, if the way from there has the same top. A barrier is the path's top over that landing, so it leaves out the energy to get away again afterwards. The binding energy is the free atom's and the empty sheet's, less that of the deepest minimum that counts, which needn't lie on the path. A height is over the sheet's middle plane, as that lies about the atom. The solid metal is bcc W.", "empty_sheet": {"cell": "Mo27S53", "unstrained_lattice_constant_A": 3.172, "faces_are_alike": false, "widest_straight_channel_radius_to_the_nuclei_A": 1.81, "cell_moment_muB": {"r²SCAN+rVV10": 0.0, "HSE06+rVV10": 0.0, "rev-vdW-DF2": 0.0, "RPBE": 0.0}, "highest_filled_and_lowest_empty_level_from_the_upper_vacuum_eV": {"r²SCAN+rVV10": [-5.96, -4.96], "HSE06+rVV10": [-6.25, -4.8]}, "about": "This is the lowest form that was found from starts near the plain cut. One whose atoms have hopped to other sites could be lower.", "largest_move_as_the_opening_relaxed_A": 0.09}, "free_atom_moment_muB": {"r²SCAN+rVV10": 6.0, "HSE06+rVV10": 6.0, "rev-vdW-DF2": 6.0, "RPBE": 6.0}, "energies": {"barrier_from_above_eV": {"r²SCAN+rVV10": 2.29, "HSE06+rVV10": 1.97, "rev-vdW-DF2": 2.41, "RPBE": 2.47}, "barrier_from_below_eV": {"r²SCAN+rVV10": 1.98, "HSE06+rVV10": 1.51, "rev-vdW-DF2": 2.03, "RPBE": 2.22}, "binding_energy_eV": {"r²SCAN+rVV10": 5.05, "HSE06+rVV10": 5.45, "rev-vdW-DF2": 5.53, "RPBE": 4.21}, "top_over_the_free_atom_eV": {"r²SCAN+rVV10": -2.64, "HSE06+rVV10": -3.2, "rev-vdW-DF2": -3.09, "RPBE": -1.73}, "top_over_the_deepest_minimum_eV": {"r²SCAN+rVV10": 2.41, "HSE06+rVV10": 2.25, "rev-vdW-DF2": 2.44, "RPBE": 2.47}, "deepest_minimum_over_the_solid_metal_eV": {"r²SCAN+rVV10": 3.31}, "top_over_the_solid_metal_eV": {"r²SCAN+rVV10": 5.72}}, "rates": {"about": "log₁₀ of the passages a second of an atom at the upper landing, by Arrhenius's law with an assumed, and not calculated, attempt frequency of 10¹³ per second. It leaves out getting away on the far side, and the atom's leaving by easier ways.", "at_100_C": {"r²SCAN+rVV10": -17.9, "HSE06+rVV10": -13.6, "rev-vdW-DF2": -19.5, "RPBE": -20.4, "spread_in_decades": 6.8}, "at_400_C": {"r²SCAN+rVV10": -4.1, "HSE06+rVV10": -1.7, "rev-vdW-DF2": -5.0, "RPBE": -5.5, "spread_in_decades": 3.7}}, "landing_from_above": {"height_A": 1.47, "nearest_neighbours_A": {"Mo": [2.44, 2.44, 2.89, 3.28], "S": [2.49, 2.49]}, "guest_hirshfeld_moment_muB": 0.0, "guest_bader_charge_e": 0.59, "largest_move_of_a_sheet_atom_A": 0.3, "cell_moment_muB": {"r²SCAN+rVV10": 0.0, "HSE06+rVV10": 0.0, "rev-vdW-DF2": 0.0, "RPBE": 0.0}, "highest_filled_and_lowest_empty_level_from_the_upper_vacuum_eV": {"r²SCAN+rVV10": [-5.4, -4.81], "HSE06+rVV10": [-5.68, -4.7]}}, "landing_from_below": {"nearest_neighbours_A": {"Mo": [2.19], "S": [2.29, 2.3, 2.3]}, "guest_hirshfeld_moment_muB": 0.0, "guest_bader_charge_e": 1.17, "sheet_bonds_opened": ["Mo–S from 2.40 to 3.60 Å", "Mo–S from 2.38 to 3.48 Å", "Mo–S from 2.40 to 3.60 Å"], "largest_move_of_a_sheet_atom_A": 1.03, "cell_moment_muB": {"r²SCAN+rVV10": 0.0, "HSE06+rVV10": 0.0, "rev-vdW-DF2": 0.0, "RPBE": 0.0}, "highest_filled_and_lowest_empty_level_from_the_upper_vacuum_eV": {"r²SCAN+rVV10": [-5.7, -5.01], "HSE06+rVV10": [-5.98, -4.86]}}, "deepest_minimum": {"height_A": 1.07, "nearest_neighbours_A": {"Mo": [2.42, 2.42, 2.83, 3.16], "S": [2.45, 2.54, 2.54]}, "guest_hirshfeld_moment_muB": 0.0, "guest_bader_charge_e": 0.7, "largest_move_of_a_sheet_atom_A": 0.48, "cell_moment_muB": {"r²SCAN+rVV10": 0.0, "HSE06+rVV10": 0.0, "rev-vdW-DF2": 0.0, "RPBE": 0.0}, "highest_filled_and_lowest_empty_level_from_the_upper_vacuum_eV": {"r²SCAN+rVV10": [-5.61, -4.9], "HSE06+rVV10": [-5.91, -4.79]}}, "top_of_the_path": {"height_A": -0.21, "nearest_neighbours_A": {"S": [2.36, 2.37, 2.42, 2.54, 2.54], "Mo": [2.42, 2.5, 2.54]}, "guest_hirshfeld_moment_muB": 0.05, "guest_bader_charge_e": 1.11, "sheet_bonds_opened": ["Mo–S from 2.40 to 3.29 Å", "Mo–S from 2.42 to 3.84 Å"], "largest_move_of_a_sheet_atom_A": 1.13, "cell_moment_muB": {"r²SCAN+rVV10": 0.0, "HSE06+rVV10": 0.0, "rev-vdW-DF2": 0.0, "RPBE": 0.0}, "highest_filled_and_lowest_empty_level_from_the_upper_vacuum_eV": {"r²SCAN+rVV10": [-5.6, -5.14], "HSE06+rVV10": [-5.94, -5.06]}, "energy_of_bending_the_sheet_alone_eV": 6.69}, "path": {"about": "From above to below, in r²SCAN+rVV10, without the finer mesh. Energies count from the landing from above, and the images' include the smearing's entropy.", "steps": [{"minimum_eV": 0.0, "height_A": 1.47, "nearest_neighbours_A": {"Mo": [2.44, 2.44, 2.89, 3.28], "S": [2.49, 2.49]}}, {"hop": "climbed", "top_eV": 0.07, "images_height_A": [1.47, 1.61, 1.72, 1.81, 1.82], "images_eV": [0.0, 0.07, 0.02, 0.04, 0.04], "images_cell_moment_muB": [0.0, 0.0, 2.0, 2.0, 2.0]}, {"minimum_eV": 0.04, "height_A": 1.82, "nearest_neighbours_A": {"Mo": [2.47, 2.69, 2.72], "S": [2.79, 2.85]}}, {"hop": "climbed", "top_eV": 1.73, "images_height_A": [1.82, 1.77, 1.51, 1.06, 0.91, 0.48, 0.13], "images_eV": [0.04, 0.03, 0.01, -0.12, 0.44, 1.73, 1.5], "images_cell_moment_muB": [2.0, 2.0, 0.0, 0.0, 0.0, 0.0, 0.0], "its_dips_relaxed": [{"minimum_eV": -0.14, "height_A": 1.07, "nearest_neighbours_A": {"Mo": [2.42, 2.42, 2.83, 3.16], "S": [2.45, 2.54, 2.54]}}]}, {"minimum_eV": 1.5, "height_A": 0.13, "nearest_neighbours_A": {"S": [2.38, 2.42, 2.42, 2.54, 2.54], "Mo": [2.38, 2.38, 2.45]}}, {"hop": "climbed", "top_eV": 2.23, "images_height_A": [0.13, -0.21, -0.8, -0.96, -0.07], "images_eV": [1.5, 2.23, 1.87, 1.71, 1.5], "images_cell_moment_muB": [0.0, 0.0, 0.0, 0.0, 0.0]}, {"minimum_eV": 1.5, "height_A": -0.07, "nearest_neighbours_A": {"S": [2.33, 2.35, 2.47, 2.52, 2.57], "Mo": [2.49, 2.6, 2.6]}}, {"hop": "climbed", "top_eV": 1.91, "images_height_A": [-0.07, -0.48, -0.91, -0.92, -0.69], "images_eV": [1.5, 1.76, 1.91, 1.73, 1.34], "images_cell_moment_muB": [0.0, 0.0, 0.0, 0.0, 0.0]}, {"minimum_eV": 1.34, "height_A": -0.69, "nearest_neighbours_A": {"S": [2.28, 2.3, 2.59, 2.64, 2.68], "Mo": [2.46, 2.66, 2.69, 3.29]}}, {"hop": "climbed", "top_eV": 1.71, "images_height_A": [-0.69, -0.73, -0.85, -1.24, -1.53], "images_eV": [1.34, 1.43, 1.72, 1.39, 0.86], "images_cell_moment_muB": [0, 0, 0, 0, 0]}, {"minimum_eV": 0.86, "height_A": -1.53, "nearest_neighbours_A": {"S": [2.29, 2.29, 2.5, 2.62], "Mo": [2.33, 2.86, 2.86]}}, {"hop": "climbed", "top_eV": 2.12, "images_height_A": [-1.53, -1.51, -1.77, -1.84, -1.57, -1.58, -1.48, -1.65, -1.57], "images_eV": [0.86, 1.99, 1.16, 0.5, 1.75, 2.12, 1.74, 0.86, 0.26], "images_cell_moment_muB": [0, 0, 0, 0, 0, 0, 0, 0, 0], "its_dips_relaxed": [{"minimum_eV": 0.47, "height_A": -1.85, "nearest_neighbours_A": {"S": [2.13, 2.45, 2.49], "Mo": [2.59, 2.62, 3.13]}}]}, {"minimum_eV": 0.26, "nearest_neighbours_A": {"Mo": [2.19], "S": [2.29, 2.3, 2.3]}}], "crosses_this_far_from_the_axis_A": 2.3}, "structures": {"about": "Cartesian positions in Å, from r²SCAN+rVV10, of the guest and of 24 of the sheet's atoms about its way.", "cell": [[14.561, 8.407, 0.0], [-14.561, 8.407, 0.0], [0.0, 0.0, 17.0]], "empty": ["Mo 3.20 -1.85 -0.03", "Mo 1.58 0.91 -0.06", "S 3.15 0.00 1.51", "S 3.22 0.02 -1.57", "Mo 4.84 0.94 0.00", "Mo -1.58 0.91 -0.06", "S 0.00 0.00 -1.59", "Mo -3.23 3.72 0.00", "S -1.57 2.73 1.51", "S -1.63 2.78 -1.57", "Mo 0.00 3.70 -0.03", "S 1.57 2.73 1.51", "S 1.63 2.78 -1.57", "S 0.00 5.57 1.53", "S 0.00 5.60 -1.53", "Mo 3.23 3.72 0.00", "Mo -3.20 -1.85 -0.03", "S -1.58 -2.73 1.51", "S -1.59 -2.80 -1.57", "Mo 0.00 -1.82 -0.06", "S 1.58 -2.73 1.51", "S 1.59 -2.80 -1.57", "S -3.15 0.00 1.51", "S -3.22 0.02 -1.57"], "landing_from_above": ["W 0.00 0.79 1.41", "Mo 3.29 -1.87 -0.04", "Mo 1.86 0.92 -0.17", "S 3.32 -0.03 1.47", "S 3.40 -0.10 -1.70", "Mo 4.93 0.90 -0.06", "Mo -1.86 0.92 -0.17", "S 0.00 0.08 -1.56", "Mo -3.25 3.72 0.02", "S -1.58 2.70 1.54", "S -1.63 2.88 -1.57", "Mo 0.00 3.76 0.03", "S 1.58 2.70 1.54", "S 1.63 2.88 -1.57", "S 0.00 5.61 1.59", "S 0.00 5.63 -1.50", "Mo 3.25 3.72 0.02", "Mo -3.29 -1.87 -0.04", "S -1.62 -2.68 1.54", "S -1.60 -2.76 -1.52", "Mo 0.00 -1.74 0.01", "S 1.62 -2.68 1.54", "S 1.60 -2.76 -1.52", "S -3.32 -0.03 1.47", "S -3.40 -0.10 -1.70"], "landing_from_below": ["W 1.54 0.89 -1.25", "Mo 3.25 -1.89 -0.05", "Mo 1.33 0.77 0.93", "S 3.38 -0.11 1.63", "S 3.52 -0.15 -1.77", "Mo 4.91 0.94 -0.02", "Mo -1.65 0.85 -0.15", "S -0.34 -0.19 -1.98", "Mo -3.23 3.71 0.00", "S -1.56 2.68 1.45", "S -1.65 2.80 -1.58", "Mo -0.01 3.76 -0.05", "S 1.59 2.98 1.63", "S 1.63 3.13 -1.76", "S -0.02 5.60 1.53", "S -0.02 5.67 -1.53", "Mo 3.26 3.78 -0.02", "Mo -3.24 -1.87 -0.07", "S -1.60 -2.73 1.47", "S -1.67 -2.88 -1.63", "Mo -0.09 -1.85 -0.15", "S 1.54 -2.69 1.45", "S 1.60 -2.83 -1.58", "S -3.16 -0.02 1.47", "S -3.33 0.00 -1.63"], "deepest_minimum": ["W 0.00 0.78 1.09", "Mo 3.30 -1.86 -0.04", "Mo 2.03 0.97 -0.21", "S 3.38 0.00 1.47", "S 3.48 -0.11 -1.73", "Mo 4.99 0.91 -0.07", "Mo -2.03 0.97 -0.21", "S 0.00 0.12 -1.26", "Mo -3.28 3.72 0.00", "S -1.60 2.70 1.55", "S -1.66 2.91 -1.59", "Mo 0.00 3.75 0.03", "S 1.60 2.70 1.55", "S 1.66 2.91 -1.59", "S 0.00 5.58 1.58", "S 0.00 5.61 -1.50", "Mo 3.28 3.72 0.00", "Mo -3.30 -1.86 -0.04", "S -1.64 -2.71 1.56", "S -1.60 -2.77 -1.51", "Mo 0.00 -1.85 0.05", "S 1.64 -2.71 1.57", "S 1.60 -2.77 -1.51", "S -3.38 0.00 1.47", "S -3.48 -0.11 -1.73"], "top_of_the_path": ["W 0.11 2.26 -0.21", "Mo 3.34 -1.93 -0.04", "Mo 2.08 0.74 -0.11", "S 3.45 -0.16 1.57", "S 3.53 -0.17 -1.68", "Mo 5.00 0.84 -0.01", "Mo -1.95 0.76 -0.14", "S 0.05 0.08 -1.50", "Mo -3.37 3.66 0.03", "S -1.74 2.50 1.52", "S -1.81 2.74 -1.61", "Mo -0.72 4.45 0.43", "S 1.72 2.53 1.50", "S 1.90 2.61 -1.71", "S 0.03 6.04 1.88", "S -0.09 5.76 -1.38", "Mo 3.30 3.68 -0.02", "Mo -3.30 -1.90 -0.07", "S -1.58 -2.70 1.46", "S -1.62 -2.78 -1.62", "Mo 0.03 -1.88 -0.12", "S 1.61 -2.73 1.48", "S 1.67 -2.80 -1.61", "S -3.37 -0.12 1.51", "S -3.45 -0.12 -1.70"]}, "run_times": ["relaxation with r²SCAN+rVV10 in our DFT code (3 atoms): 6 s on 8 vCPUs (AMD EPYC).", "starting structures, relaxed by the learned potential PET-MAD-S 1.6 (80 atoms): 47 s on 4 vCPUs (AMD EPYC).", "r²SCAN+rVV10 relaxations in our DFT code, with searches for lower electronic states, 29 runs (80 to 81 atoms): 99 to 1,714 s each on 16 vCPUs (AMD EPYC, AMD EPYC 9R45, Intel Xeon, Intel Xeon 6975P-C, Intel Xeon Platinum 8375C, Intel Xeon Platinum 8488C).", "a search for resting places and paths, by the learned potential PET-MAD-S 1.6 (81 atoms): 1,350 s on 8 vCPUs (AMD EPYC).", "r²SCAN+rVV10 climbing elastic band in our DFT code, with a search for lower electronic states at its top, 6 runs (81 atoms): 634 to 5,866 s each on 16 vCPUs (AMD EPYC, Intel Xeon).", "single points in our DFT code, with searches for lower electronic states, by r²SCAN+rVV10, rev-vdW-DF2, RPBE, 6 runs (1 to 81 atoms): 36 to 1,269 s each on 16 vCPUs (AMD EPYC, Intel Xeon).", "HSE06+rVV10 single point in our DFT code, started from r²SCAN+rVV10's, with searches for lower electronic states, 4 runs (81 atoms): 37 to 68 s each on one H100.", "single points in our DFT code, with searches for lower electronic states, by r²SCAN+rVV10 (80 atoms): 673 s on 16 vCPUs (Intel Xeon).", "HSE06+rVV10 single point in our DFT code, started from r²SCAN+rVV10's, with searches for lower electronic states, 2 runs (1 to 80 atoms): 16 to 61 s each on one H200.", "r²SCAN+rVV10 relaxation of the solid metal in our DFT code (1 atoms): 9 s on 8 vCPUs (AMD EPYC)."]}